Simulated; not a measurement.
{"formula": "Au4Zn3Al", "space_group": "I4/mmm", "property": "orbital make-up of the electronic states", "method": {"name": "r²SCAN, with Löwdin's projections of the states", "program": "our DFT code", "known_error": "In our tests on 61 crystals, our DFT code and VASP agreed within 0.05 eV on a centre and 1 point on a share nine times in ten, but another choice of orbitals often changes a share by 10 to 60% of itself, and typically moves a centre by 0.1 eV, or by 0.3 for an early metal's d and 0.7 for a metal's p."}, "notes": ["Our DFT code projects the states on free atoms' orbitals, made orthogonal by Löwdin's method, and our own script averages over energy, so counts and shares are approximate.", "A shell's centre is the mean energy of the middle 80% of its filled states, over all its element's atoms, and its marks are the means around their 10% and 90% points. Its count includes its share of the bonds, so a formally empty shell has one too.", "In our tests against measurement (in arXiv:1505.05245 and arXiv:2007.11150), r²SCAN put the d states of Zn and Cd 1.6 to 3.2 eV too high.", "Energies are from the Fermi level, and states are counted down to −12 eV, or −17 for Zn 3d and Al 3p. A shell may have gaps between its marks, so its centre is a mean and needn't be a level. Weight in a distant band can pull a mark far out, and the centre too.", "Densities of states are of both spins, and are converged to about 5%, except beside narrow peaks and in dips. Those at the Fermi level are averaged over about 0.1 eV, so beside a steep edge they take in its tail.", "These states are calculated without spin–orbit coupling, which would split Au 5d."], "caution": "Some of these results are doubtful; see the notes after them.", "values": {"filled_shells": {"Au 5d": {"electrons_per_atom": 9.7, "centre_eV": -5.45, "lower_mark_eV": -7.4, "upper_mark_eV": -3.9}, "Zn 3d": {"electrons_per_atom": 10.0, "centre_eV": -8.07, "lower_mark_eV": -8.5, "upper_mark_eV": -6.9}, "Al 3p": {"electrons_per_atom": 2.9, "centre_eV": -4.63, "lower_mark_eV": -8.7, "upper_mark_eV": -0.9}}, "states_at_the_fermi_level_per_eV_per_atom": 0.21, "mean_states_per_eV_per_atom_in_ranges_from_the_fermi_level": {"−1.5 to 0 eV": 0.25, "−0.3 to 0 eV": 0.22, "0 to 0.3 eV": 0.21, "0 to 1.5 eV": 0.23}, "shares_at_the_fermi_level_percent": {"Al 3p": 16, "Au 5d": 12, "Zn 3d": 1, "the rest": 70}, "states_at_the_fermi_level_per_eV_per_atom_of_its_element": {"Au 5d": 0.053, "Zn 3d": 0.005, "Al 3p": 0.28}}, "structure": {"cell": {"a": 4.493, "c": 12.437}, "sites": [["Au", "8g", 0, 0.5, 0.1238], ["Zn", "2a", 0, 0, 0], ["Zn", "4e", 0, 0, 0.2496], ["Al", "2b", 0, 0, 0.5]], "relaxed_in": "r²SCAN", "starting_structure": "a calculated one from the Alexandria database"}, "ground_state": {"method": "r²SCAN", "program": "our DFT code", "energy_above_hull_meV_per_atom": 30, "magnetic_order": "none"}, "notes_on_the_results": {"notes": ["Within 1.5 eV of the Fermi level the density of states, per eV and atom and averaged over about 0.1 eV, is highest (0.32) at the upper end of that range. Within 1.5 eV of the Fermi level it is lowest (0.20) at +0.35 eV.", "The rest of the states lies in shells that aren't named, such as most elements' outer s, or in no orbital, as between the atoms. At the Fermi level it is so large that the named shells are a poor description. Most metals' empty p shells aren't projected on, so their neighbours' counts and shares take in part of that weight."]}, "run_times": {"this_property": ["Our DFT code, r²SCAN single point with density of states (8 atoms, 9×9×9 k-mesh, 16×16×16 k-mesh for the density of states): 19 s on 16 vCPUs (AMD EPYC)."]}}